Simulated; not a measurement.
{"formula": "YbPd5Ga2", "space_group": "I4/mmm", "property": "electric field gradients and quadrupole couplings", "method": {"name": "r²SCAN", "program": "our DFT code", "known_error": "In our tests on 74 crystals, none a known magnet or with a U, 83 quadrupole couplings lay typically 10% from the measured ones, but small ones can be far off, and in four salts with nearly degenerate d orbitals Fe's Mössbauer splittings were mostly 1.6 to 3 times too large."}, "notes": ["The gradients are for atoms at rest. Vzz is the tensor's principal value of largest size. A coupling is the size of eQVzz/h, for the isotope's tabulated quadrupole moment Q (Stone, IAEA, INDC(NDS)-0833, 2021). A site's number counts its element's sites in the structure's order.", "Spin–orbit coupling is left out, which can move the gradients at and beside Yb. In our tests it moved some heavy elements' by next to nothing, and Bi's in Bi₂Se₃ by over half.", "The gradients are those of the magnetic state, whose order, uneven filling of the orbitals or slight distortion can give a site a gradient or an asymmetry that the structure's symmetry forbids. Where it makes a site's atoms differ, the largest is given. An NQR line leaves out the hyperfine field of that order, which would split it.", "The remaining notes are on the crystal's structure and ground state.", "r²SCAN binds trivalent Yb too weakly, by about 0.6 eV for each Yb atom beyond its usual error, and divalent YbCl₂ by 0.4, in our tests against measurement. It also puts Yb's filled 4f levels too high, which narrows the gap of a compound of divalent Yb or closes it.", "r²SCAN can give a metal moments that are too large, or that the real one lacks, and can choose the wrong order."], "caution": "Some of these results are doubtful; see the notes after them.", "values": {"sites": {"Yb": {"Vzz_1e21_V_per_m2": null}, "Pd1": {"Vzz_1e21_V_per_m2": -11.4, "asymmetry": 0.0, "isotope": "105Pd", "quadrupole_coupling_size_MHz": 181, "highest_NQR_line_MHz": 54.4}, "Pd2": {"Vzz_1e21_V_per_m2": -3.95, "asymmetry": 0.43, "isotope": "105Pd", "quadrupole_coupling_size_MHz": 63.0, "highest_NQR_line_MHz": 18.3}, "Ga": {"Vzz_1e21_V_per_m2": -3.79, "asymmetry": 0.0, "Vzz_axis": "along c", "isotope": "69Ga", "quadrupole_coupling_size_MHz": 15.7, "highest_NQR_line_MHz": 7.84}}}, "structure": {"cell": {"a": 4.127, "c": 14.804}, "sites": [["Yb", "2a", 0, 0, 0], ["Pd", "2b", 0, 0, 0.5], ["Pd", "8g", 0, 0.5, 0.1437], ["Ga", "4e", 0, 0, 0.2536]], "relaxed_in": "r²SCAN", "starting_structure": "a guess, made by putting other elements into another crystal's structure, and relaxing or resizing it with learned potentials"}, "ground_state": {"method": "r²SCAN", "program": "our DFT code", "energy_above_hull_meV_per_atom": 20, "magnetic_order": "antiferromagnetic", "kind_of_order_is_decided_in_this_method": false}, "notes_on_the_results": {"notes": ["In 10²¹ V/m², Vzz comes out as −2.39 (asymmetry 0.00) at Yb. That isn't given as a value, since the f shell may be partly filled, and this calculation can't be relied on for which of its orbitals are filled.", "By Löwdin's projections, Ga's p orbital along the axis of Vzz holds 0.84 electrons, and the two across it 0.69 each on average. These counts move charge from anions to cations, so they compare only between sites with like neighbours, and to about 0.03 electron. In our tests an imbalance of under 0.2 electron followed the gradient poorly.", "The gradient at Pd1 and Pd2 is what is left of large parts that cancel. In our repeats of gradients over 0.3 × 10²¹ V/m² that passed our other checks, our DFT code's and VASP's sizes differed by over a quarter at 3 of 36 sites of Pd and 12 of 55 of Pt.", "At Pd1 and Pd2, a coarser mesh of k-points may change the gradient by up to a quarter, or by 0.04 × 10²¹ V/m² where it is small.", "The remaining notes are on the crystal's structure and ground state.", "The magnetic order is undecided, since the lowest states are too close to rank with confidence."]}, "run_times": {"this_property": ["Our DFT code, r²SCAN single point with electric field gradients, 2 runs (16 atoms, spin-polarised): 92 s (392 k-points) and 1.9 min (726 k-points) on 16 vCPUs (Intel Xeon).", "Our DFT code, r²SCAN single point (16 atoms, 392 k-points, spin-polarised): 3.3 min on 16 vCPUs (Intel Xeon).", "Together these used 1.8 vCPU-hours."]}}